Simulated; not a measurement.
{"formula": "YPd15Sn4", "space_group": "P4/mmm", "property": "Bader charges", "method": {"name": "r²SCAN, with Bader's analysis of the density", "program": "our DFT code", "known_error": "In our tests on over 100 crystals, our DFT code's and VASP's mean charges of an element differed by 0.01 e in the median, and by about 0.3 e at most, in perchlorates, where our DFT code's match a calculation with all the electrons."}, "notes": ["Sites are numbered by element in the order of the structure's list, and are given only where an element's atoms differ by 0.05 e or more.", "A Bader charge is not an oxidation state: in a salt it's usually smaller, and in an alloy it also counts how the atoms share the space.", "Our own script averages the atoms' charges, and gives any maximum of the density on a bond between two like atoms of a non-metal or metalloid to those atoms.", "Electrons between the atoms, as in an electride, count as an atom's unless the density has a maximum there.", "The values leave out spin–orbit coupling."], "values": {"mean_charges_e": {"Y": 1.73, "Pd": -0.35, "Sn": 0.87}, "charges_of_unlike_sites_e": {"Pd1": -0.59, "Pd2": -0.29, "Pd3": -0.28, "Pd4": -0.28, "Pd5": -0.43, "Pd6": -0.29}, "mean_basin_volumes_Å3": {"Y": 13.1, "Pd": 16.6, "Sn": 15.6}}, "structure": {"cell": {"a": 4.029, "c": 20.022}, "sites": [["Y", "1a", 0, 0, 0], ["Pd", "1c", 0.5, 0.5, 0], ["Pd", "2e", 0, 0.5, 0.5], ["Pd", "2h", 0.5, 0.5, 0.2032], ["Pd", "2h", 0.5, 0.5, 0.4007], ["Pd", "4i", 0, 0.5, 0.1049], ["Pd", "4i", 0, 0.5, 0.3017], ["Sn", "2g", 0, 0, 0.2029], ["Sn", "2g", 0, 0, 0.401]], "relaxed_in": "r²SCAN", "starting_structure": "a calculated one from the Alexandria database"}, "ground_state": {"method": "r²SCAN", "program": "our DFT code", "energy_above_hull_meV_per_atom": 2, "magnetic_order": "none"}, "run_times": {"this_property": ["Our DFT code, r²SCAN single point with Bader charges (20 atoms, 676 k-points): 48 s on 16 vCPUs (Intel Xeon)."]}}